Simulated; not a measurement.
{"formula": "MgP4O11", "space_group": "Cmce", "property": "band gap", "method": {"name": "HSE06, without phonons or spin–orbit coupling, but for the values that name the coupling", "program": "dft"}, "values": {"band_gap_eV": 7.31, "gap_type": "direct", "valence_top_at": "Γ", "conduction_bottom_at": "Γ", "least_direct_gap_eV": 7.31, "band_gap_with_spin_orbit_eV": 7.31}, "structure": {"cell": {"a": 12.464, "b": 11.141, "c": 12.341}, "sites": [["Mg", "8f", 0, 0.2355, 0.031], ["P", "8d", 0.1675, 0, 0], ["P", "8f", 0, 0.1047, 0.2865], ["P", "16g", 0.1756, 0.0674, 0.6589], ["O", "8e", 0.25, 0.3739, 0.25], ["O", "8f", 0, 0.1548, 0.3967], ["O", "8f", 0, 0.178, 0.1882], ["O", "16g", 0.0992, 0.0114, 0.2714], ["O", "16g", 0.1129, 0.1146, 0.9782], ["O", "16g", 0.1257, 0.1564, 0.589], ["O", "16g", 0.2482, 0.0261, 0.4012]], "relaxed_in": "r²SCAN", "starting_structure": "a calculated one from the Open Quantum Materials Database"}, "ground_state": {"method": "r²SCAN", "program": "dft", "energy_above_hull_meV_per_atom": 0, "band_gap_eV": 6.12, "magnetic_order": "none"}, "notes_on_the_results": {"notes": ["Spin–orbit coupling doesn't change the gap in r²SCAN on this structure, and so is taken not to change HSE06's."], "on_the_method": {"known_error": "In our tests on 19 crystals other than halides to which it gave over 6 eV, HSE06 missed the measured gap, mostly an edge of absorption, by 0.65 eV on average, and was usually too narrow."}}, "run_times": {"this_property": ["HSE06 single point with band energies (64 atoms, 8 k-points, bands at 3 k-points): 57 s on 32 vCPUs (Intel Xeon).", "r²SCAN+SOC single point with band energies (64 atoms, 16 k-points, with a search for the band edges over many further k-points): 71 s on 16 vCPUs (Intel Xeon).", "Together these used 49 vCPU-minutes.", "Of these, the runs added for a study of the band edges with spin–orbit coupling (methods run: r²SCAN+SOC) used 19 vCPU-minutes.", "A calculation may also rest on runs that weren't added for it."]}}